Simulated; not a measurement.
{"formula": "BiInS2", "space_group": "P2", "property": "optical response and colour of a metal", "method": {"name": "r²SCAN+rVV10", "program": "dft", "known_error": "In our tests on 21 metals, its reflectance near 633 nm missed the measured one by 4 percentage points in the median, but by 19 to 28 in copper, TiN and AuAl₂, and in an earlier test by 38 in VN."}, "notes": ["The spectrum is that of independent particles, without local fields or spin–orbit coupling. The free electrons' damping isn't calculated, but taken as 0.1 eV. The transitions between bands are smeared by 0.1 eV, and their lifetimes, which would smooth peaks and dips, are left out.", "A reflectance is a flat surface's at normal incidence, and the colour is that of its mirror reflection in daylight. They and ε are means over polarisations. The film is free-standing and has that mean ε, and the sunlight is AM1.5G. The sphere is far smaller than the wavelength, and a value for a range is a mean over photon energy.", "The lowest plasmon is taken as the first energy at which ε₁ rises through zero with an ε₂ under 2, or under 5 if that zero is sharp. The strongest peak of energy loss can lie far higher. Over 8 eV ε₁ often grazes zero, so the plasmon can be many eV wide, and another zero could have counted. Its energy hasn't been tested against measurement."], "structure": {"cell": {"a": 6.675, "b": 3.641, "c": 8.308, "beta": 97.6}, "sites": [["Bi", "2e", 0.2347, 0, 0.4992], ["In", "1a", 0, 0.3099, 0], ["In", "1c", 0.5, 0.8221, 0], ["S", "2e", 0.1978, 0.819, 0.1793], ["S", "2e", 0.299, 0.3124, 0.8247]], "relaxed_in": "r²SCAN+rVV10", "starting_structure": "a calculated one from the Alexandria database"}, "values": {"unscreened_plasma_energy_of_free_electrons_eV": 3.36, "least_unscreened_plasma_energy_over_polarisations_eV": 0.66, "polarisation_of_plasmon_and_onset": "in the direction in which the crystal conducts best", "lowest_plasmon_eV": 16.54, "interband_onset_eV": null, "reflectance_percent": {"450 nm": 31, "550 nm": 34, "633 nm": 38, "650 nm": 38}, "permittivity_at_633_nm": {"ε1": 5.7, "ε2": 5.0}, "interband_ε2": {"0.5 eV": 2.3, "0.75 eV": 3.5, "1 eV": 26, "1.25 eV": 12, "1.5 eV": 6.0, "2 eV": 4.9, "3 eV": 9.5, "5 eV": 7.6}, "colour_CIELAB": {"L*": 66, "a*": 2, "b*": 4, "C*": 5}, "sunlight_absorbed_by_an_opaque_piece_percent": 53, "daylight_through_a_10_nm_film_percent": 53, "width_of_hyperbolic_range_eV": 0.71, "absorption_of_a_small_sphere_in_water_um2_per_um3": {"400 to 700 nm": 18, "700 to 1350 nm": 11}, "mean_interband_ε2_from_800_to_2500_nm": 11}, "ground_state": {"method": "r²SCAN+rVV10", "program": "dft", "energy_above_hull_meV_per_atom": 49, "magnetic_order": "none"}, "notes_on_the_results": {"notes": ["The free electrons' plasma energy is 3.36 eV (5.3 along b, 2.4 along a and 0.7 perpendicular to the ab plane). The plasmon is given for light polarised in the direction in which the crystal conducts best. That polarisation's ε₁ first rises through zero at 1.70 eV, but with an ε₂ of 2.4 that is too damped to count as a plasmon. With such a loss a zero counts only if its width is under a fifth of its energy, and this one's width is 0.36 eV. The lowest zero that is sharp, or has little loss, is the plasmon at 16.54 eV.", "Up to 8 eV, the mean ε₂ of the transitions between bands has local peaks of 26 at 1.0 eV and 11 at 3.4 eV. For light polarised in the direction in which the crystal conducts best, the ε₂ of the transitions between bands is already over 1 at 0.3 eV, the lowest energy that is looked at, so no onset is given. But it falls under 1 higher up. Counting only energies below 5 eV, it stays there longest from 0.81 eV, and that stretch ends at 1.45 eV. A clear window, in which it stays under 1 just above the plasmon, is looked for only where the plasmon lies under 5 eV.", "At 633 nm, by axis, ε is −4.7 + 6.7i along a, 2.4 + 3.4i along b and 19 + 4.8i perpendicular to the ab plane. Depending on the polarisation, the reflectance runs from 17 to 55%, a contrast of 38 points.", "Between 0.5 and 5 eV, a small sphere of it in water absorbs with its most prominent peak at 1.49 eV, where its cross-section for each volume is 30 μm² per μm³ and ε is −3.4 + 1.9i for the polarisation that absorbs most. By 5 eV that cross-section has risen further, to 42. The sphere's plasmon needs ε₁ near −3.5 and a small ε₂.", "From 0.3 eV, the lowest energy that is looked at, to 1.01 eV the crystal is hyperbolic: ε₁ is negative for one polarisation and positive for another, and in both larger in size than ε₂. The loss matters least at 0.88 eV, where ε is −28 + 5.0i along b and 13 + 1.0i perpendicular to the ab plane. Its upper end is set by the positive ε₁, and just beyond it ε is 13 + 21i at 23° from c. The next widest such range is from 1.03 to 1.56 eV.", "The remaining notes are on the crystal's structure and ground state.", "Another structure of this formula, one from Alexandria in space group P2_1/m, lies 19 meV per atom below the crystal.", "Spin–orbit coupling takes the ground state's density of states at the Fermi level from 0.13 to 0.23 per eV per atom."]}, "run_times": {"this_property": ["r²SCAN+rVV10 single point with independent-particle optics (8 atoms, 294 k-points, 147-point k-mesh for the optics, 97 bands, k·p interpolation between the k-points): 32 s on 16 vCPUs (AMD EPYC)."]}}